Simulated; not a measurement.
{"formula": "Sr2GdSbO6", "space_group": "P2_1/c", "property": "effective masses", "method": {"name": "r²SCAN without spin–orbit coupling or phonons, as the bare bands' conductivity masses, averaged over each edge's carriers at 300 K", "program": "The DFT code and BoltzTraP2 26.3.1", "known_error": "We have no test on magnets, whose masses depend strongly on the functional."}, "notes": ["A carrier's mass is the harmonic mean over directions.", "The distance to the next band is the least at one k-point, among the states within 0.1 eV of the edge.", "Spin–orbit coupling on its heavy atoms can change the masses markedly.", "The moments are held in their order, which a real crystal may have lost at 300 K. Another order, even of nearly the same energy, can halve or double a heavy mass.", "Coordinates of k are in the reciprocal axes of the conventional cell.", "The remaining notes are on the crystal's structure and ground state.", "The gap in r²SCAN is typically 20 to 30% too narrow, by our tests.", "r²SCAN can choose the wrong magnetic order, or give one to a crystal that really has none."], "caution": "Some of these results are doubtful; see the notes after them.", "values": {"electron_mass_mₑ": 0.48, "electron_masses_by_direction_mₑ": {"along b": 0.45, "at 2° from a": 0.47, "at 2° from the normal to the ab plane": 0.54}, "electron_density_of_states_mass_mₑ": 0.47, "effective_density_of_conduction_states_at_300_K_per_cm3": 8e+18, "conduction_bottom_at": "Γ", "distance_to_the_next_conduction_band_of_its_spin_eV": 0.12, "hole_mass_mₑ": 2.6, "hole_masses_by_direction_mₑ": {"along b": 1.6, "along a": 2.0, "normal to the ab plane": 17}, "hole_density_of_states_mass_mₑ": 5.7, "effective_density_of_valence_states_at_300_K_per_cm3": 3.4e+20, "valence_top_at": "zone-boundary point k = (0.5, 0, 0)", "distance_to_the_next_valence_band_of_its_spin_eV": 0.02}, "structure": {"cell": {"a": 5.841, "b": 5.915, "c": 10.124, "beta": 124.95}, "sites": [["Sr", "4e", 0.2594, 0.0367, 0.7504], ["Gd", "2a", 0, 0, 0], ["Sb", "2d", 0.5, 0, 0.5], ["O", "4e", 0.1863, 0.0241, 0.2674], ["O", "4e", 0.27, 0.6962, 0.0414], ["O", "4e", 0.3525, 0.2275, 0.0449]], "relaxed_in": "r²SCAN", "starting_structure": "a calculated one from the Open Quantum Materials Database"}, "ground_state": {"method": "r²SCAN", "program": "dft", "energy_above_hull_meV_per_atom": 0, "magnetic_order": "antiferromagnetic", "kind_of_order_is_decided_in_this_method": false}, "notes_on_the_results": {"notes": ["HSE06 puts the valence top at zone-boundary point k = (0, 0.5, 0.5), so the holes' masses may differ from these.", "The remaining notes are on the crystal's structure and ground state.", "Learned potentials relaxed some other structures of this formula and put them higher, and DFT didn't calculate them, so one may still be lower.", "The magnetic order is undecided, since the lowest states are too close to rank with confidence.", "The gap depends on the order: in r²SCAN and on the same k-points, another state, with a net moment of 7.0 μB per formula unit, has a gap that is 0.17 eV narrower."]}, "run_times": {"this_property": ["r²SCAN single point with band energies, 5 runs (20 atoms, 150 k-points, spin-polarised): from 49 s (bands at 101 k-points) to 79 s (bands at 320 k-points) on 16 vCPUs (AMD EPYC), summing to 5.1 min.", "BoltzTraP2, band interpolation and Boltzmann transport (20 atoms, 18 bands, 632 irreducible k-points): 13 s on 4 vCPUs (AMD EPYC).", "Together these used 82 vCPU-minutes."]}}